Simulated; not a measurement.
{"series": "Loss of OEt from Si(OEt)Z3 as a radical, in the gas", "what_changes": "the ligand Z, which stays", "about": "These values are gathered from the members' own records, and the series may have further members that aren't given here. A pair of members is compared in the methods that have both. The methods disagree on it if two put it in opposite orders, each by more than any stated margin, and it's otherwise too close to tell if one is within that margin. Signs are counted likewise. A percentage is null where the mean size is within the margin. Agreement between methods doesn't show that they're right.", "quantities": [{"quantity": "the reaction's enthalpy at 298 K, in kJ/mol", "methods_and_checks": ["Single points, in Gaussian bases, on PBE0-D3(BJ) structures, with shared vibrational and spin–orbit terms. CCSD(T) is in a triple-zeta basis, with MP2's correction to quadruple zeta. A member may never have been made. The check that follows covers only the members that are marked as within it. On 36 measured main-group bond enthalpies (nearly all to H, halogens or alkyls, and none of them to Ga or In), ωB97M-V is off by a mean of 10 kJ/mol (3.1%), and passes the marks that were set beforehand."], "members": [{"member": "SiH3(OEt) (Z = H)", "ωB97M-V": 457.7, "PBE0-D3(BJ)": 429.6, "r²SCAN-D4": 423.4, "ωB97M(2)": 462.9, "CCSD(T)": 463.6}, {"member": "SiMe3(OEt) (Z = Me)", "ωB97M-V": 492.9, "PBE0-D3(BJ)": 459.3, "r²SCAN-D4": 455.8, "ωB97M(2)": 495.2, "CCSD(T)": 496.7}, {"member": "SiF3(OEt) (Z = F)", "ωB97M-V": 524.2, "PBE0-D3(BJ)": 494.3, "r²SCAN-D4": 490.1, "ωB97M(2)": 524.9, "CCSD(T)": 534.2}, {"member": "Si(NMe2)3(OEt) (Z = NMe2, dimethylamido)", "ωB97M-V": 511.1, "PBE0-D3(BJ)": 474.4, "r²SCAN-D4": 467.0, "ωB97M(2)": 510.5, "CCSD(T)": 514.3}, {"member": "Si(OMe)3(OEt) (Z = OMe, methoxo)", "ωB97M-V": 521.6, "PBE0-D3(BJ)": 488.0, "r²SCAN-D4": 481.6, "ωB97M(2)": 521.4, "CCSD(T)": 527.9}, {"member": "Si(OEt)4 (Z = OEt, ethoxo)", "ωB97M-V": 524.2, "PBE0-D3(BJ)": 489.7, "r²SCAN-D4": 482.8, "ωB97M(2)": 521.7, "CCSD(T)": 528.6}], "agreement": {"margin": 4.0, "all methods": {"on_each_member's_sign": {"agree": 6, "disagree": 0}, "on_each_pair's_order": {"agree": 12, "disagree": 0, "too_close_to_tell": 3}}, "PBE0-D3(BJ) against ωB97M-V": {"on_each_member's_sign": {"agree": 6, "disagree": 0}, "on_each_pair's_order": {"agree": 12, "disagree": 0, "too_close_to_tell": 3}, "mean_difference": -32.7, "mean_absolute_difference_as_percent_of_the_mean_size": 6.5, "mean_absolute_difference_in_changes_between_members_as_percent_of_their_mean_size": 13.0}, "r²SCAN-D4 against ωB97M-V": {"on_each_member's_sign": {"agree": 6, "disagree": 0}, "on_each_pair's_order": {"agree": 12, "disagree": 0, "too_close_to_tell": 3}, "mean_difference": -38.5, "mean_absolute_difference_as_percent_of_the_mean_size": 7.6, "mean_absolute_difference_in_changes_between_members_as_percent_of_their_mean_size": 17.0}, "ωB97M(2) against ωB97M-V": {"on_each_member's_sign": {"agree": 6, "disagree": 0}, "on_each_pair's_order": {"agree": 12, "disagree": 0, "too_close_to_tell": 3}, "mean_difference": 0.817, "mean_absolute_difference_as_percent_of_the_mean_size": 0.4, "mean_absolute_difference_in_changes_between_members_as_percent_of_their_mean_size": 11.0}, "CCSD(T) against ωB97M-V": {"on_each_member's_sign": {"agree": 6, "disagree": 0}, "on_each_pair's_order": {"agree": 12, "disagree": 0, "too_close_to_tell": 3}, "mean_difference": 5.6, "mean_absolute_difference_as_percent_of_the_mean_size": 1.1, "mean_absolute_difference_in_changes_between_members_as_percent_of_their_mean_size": 9.8}}}, {"quantity": "the length of the bond that breaks, in Å", "methods_and_checks": ["Relaxed in PBE0-D3(BJ), in the DFT code. On 33 measured gas-phase bond lengths, PBE0-D3(BJ) is off by a mean of 0.009 Å (0.5%), and passes the marks that were set beforehand."], "members": [{"member": "SiH3(OEt) (Z = H)", "PBE0-D3(BJ)": 1.642}, {"member": "SiMe3(OEt) (Z = Me)", "PBE0-D3(BJ)": 1.655}, {"member": "SiF3(OEt) (Z = F)", "PBE0-D3(BJ)": 1.595}, {"member": "Si(NMe2)3(OEt) (Z = NMe2, dimethylamido)", "PBE0-D3(BJ)": 1.647}, {"member": "Si(OMe)3(OEt) (Z = OMe, methoxo)", "PBE0-D3(BJ)": 1.623}, {"member": "Si(OEt)4 (Z = OEt, ethoxo)", "PBE0-D3(BJ)": 1.626}]}]}